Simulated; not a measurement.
{"formula": "GdZnSbO", "space_group": "P4/nmm", "property": "magnetic ordering temperature, exchange couplings and magnons", "method": {"name": "r²SCAN fit to collinear orders' energies, with a classical Monte Carlo", "program": "The DFT code and UppASD 6.0.2", "known_error": "Our tests had too few crystals with such spins to give its error."}, "notes": ["The couplings are from the energies of collinear orders, with the relaxed crystal held. 14 runs were made, in cells of up to 32 atoms. The k-meshes have 32 to 147 points.", "The Curie–Weiss temperature is much rougher than an ordering temperature, and can have the wrong sign where couplings compete.", "A coupling's neighbours are the number of such pairs that an atom of its first site has, on average.", "With the same couplings, quantum spins S would have mean-field and Curie–Weiss temperatures (S + 1)/S times as large as these classical ones.", "The model leaves out the spins' dipolar energy, which matters where they order at a few kelvin.", "The values leave out spin–orbit coupling.", "The remaining notes are on the crystal's structure and ground state.", "With spin–orbit coupling a gap in r²SCAN is usually too narrow, so it needn't be nearer the real one than the gap without.", "r²SCAN can choose the wrong magnetic order, or give one to a crystal that really has none."], "caution": "Some of these results are doubtful; see the notes after them.", "structure": {"origin_choice": 2, "cell": {"a": 4.099, "c": 9.463}, "sites": [["Gd", "2c", 0.25, 0.25, 0.3875], ["Zn", "2a", 0.75, 0.25, 0], ["Sb", "2c", 0.25, 0.25, 0.8141], ["O", "2b", 0.75, 0.25, 0.5]], "relaxed_in": "r²SCAN", "starting_structure": "a calculated one, made by putting other elements into a structure from the Materials Project or the Crystallography Open Database and relaxing it with the learned potential PET-OMat"}, "values": {"neel_temperature_K": 2.9, "mean_field_temperature_K": 13, "curie_weiss_temperature_K": -30, "model_keeps_the_order": true, "magnon_bandwidth_meV": 0.99, "fastest_magnon_speed_km_per_s": 0.24, "mean_spins_with_what_they_induce_μB": {"Gd": 7.0}, "chief_couplings": [{"pair": "Gd–Gd", "distance_Å": 3.6, "neighbours": 4, "spins": "opposed", "J_meV": -1.4}, {"pair": "Gd–Gd", "distance_Å": 4.1, "neighbours": 4, "spins": "parallel", "J_meV": -0.54}]}, "ground_state": {"method": "r²SCAN", "program": "dft", "energy_above_hull_meV_per_atom": 0, "magnetic_order": "antiferromagnetic"}, "notes_on_the_results": {"notes": ["They are fitted to E = −Σ J e·e over pairs of unit vectors, so a positive J favours parallel spins. There are 5 couplings, out to 7.9 Å, which take in those of longer bonds. Of the couplings, 3 are too small to tell from none, and taken as none. The fit misses the energies by 0.10 meV per spin, where those energies span 5.7 meV per spin. So large a misfit could hide weak couplings that matter, so the results are rough.", "All of one atom's couplings add up to: Gd +3.47 meV. In such a sum each counts as positive where it favours this order. In the model, parallel spins lie 5.6 meV per spin above this order, with the structure held.", "In the model this order is stable against every small turn, so no spiral, canting or other order lies lower.", "In one direction its order has next to no stiffness, since its layers or chains are hardly coupled or since couplings cancel, and a lone layer or chain of such spins never quite orders. So the Monte Carlo's figure is only an estimate: the temperature at which the order spreads across the finite sample that was simulated, or across one of its layers. Whether and where the real crystal orders would depend on its anisotropy and on quantum fluctuations, which are left out. Couplings that oppose this order cancel 38% of those that favour it. The Monte Carlo's figure is sensitive to errors in that share.", "The magnons are from linear spin-wave theory without anisotropy. The long waves' speed in the slowest direction couldn't be settled.", "The remaining notes are on the crystal's structure and ground state.", "Without spin–orbit coupling, a narrow gap in r²SCAN of a compound of Sb, Te, Hg or Tl can be too wide as well as too narrow."]}, "run_times": {"this_property": ["r²SCAN single point, 8 runs (spin-polarised): from 13 s (8 atoms, 147 k-points) to 42 s (16 atoms, 72 k-points) on 4 vCPUs (Intel Xeon), summing to 3.6 min.", "r²SCAN single point, 6 runs (spin-polarised): from 12 s (32 atoms, 32 k-points) to 24 s (32 atoms, 45 k-points) on 16 vCPUs (Intel Xeon), summing to 1.8 min.", "UppASD, classical Heisenberg Monte Carlo temperature scan with the model's ground state and spin waves, 2 runs (2 spins and 8 couplings per cell, supercells of some thousands of spins): 35 s to 5.0 min each on 16 vCPUs (AMD EPYC).", "Together these used 2.2 vCPU-hours."]}}